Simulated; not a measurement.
{"title": "Rh dissolved in NbC", "series": ["Guests in NbC, between the sites", "Guests in NbC, on the C site", "Guests in NbC, on the Nb site", "Rh in conducting carbides, between the sites", "Rh in conducting carbides, on a metal's site", "Rh in conducting carbides, on a non-metal's site"], "method": "Plane-wave PAW DFT in our DFT code, in a neutral periodic cell of the ideal crystal, of fixed size, at 0 K, with no zero-point energy or spin–orbit coupling. The learned potential PET-OMat-S 1.0 proposed starting structures, and gives none of the values. r²SCAN relaxed them with quicker settings: a 2×2×2 k-mesh, a smearing of 0.2 eV, coarser grids, larger cores for a host's late metals, and plane waves that fade out around 390 eV. r²SCAN's energies are single points at those structures, on a 5×5×5 mesh (interpolated from a coarser one) with that cutoff at 450 eV and a search for lower electronic and magnetic states, and are extrapolated from a smearing of 0.1 eV to none. PBEsol, RPBE and optB86b-vdW gave single points on the coarse mesh, with spin only where r²SCAN has moments and with those structures stretched to each one's own lattice, and take r²SCAN's correction for the mesh.", "definitions": "A solution energy is that of putting one guest atom in the crystal, and is positive where that costs energy. The guest comes from face-centred cubic Rh. A removed host atom goes to a reservoir at either of two limits. Each is where the host meets that pure element (body-centred cubic Nb; diamond) or, if that comes first, where the other element's vacancies cost nothing. Each method has its own limits, which are named as in r²SCAN. These are outer bounds, which ignore antisites, the host's other compounds and any that the guest would form. A relaxation volume is by how much the defect would swell a free crystal, from the cell's pressure. The strain energy is roughly what that swelling would take off the solution energy, and hasn't been taken off. A route's highest saddle includes the making of any vacancy, and so is its activation energy in equilibrium, along its easiest direction. Routes and sites that aren't listed aren't compared, and may be lower.", "known_errors": "These solution energies haven't been checked against measurements. Interstitials' barriers in compounds haven't been checked against measurements. In compounds, activation energies were on average 51% off the measured ones, and 9 of 10 were too high. That misses our mark for the values. In tests, a final mesh 1.6 times as dense moved 9 solution energies by 0.03 eV on average (0.9% of their size, and 0.06 eV at most). Cells of twice the size moved 15 solution energies by 0.05 eV on average (1.4% of their size, and 0.19 eV at most). VASP in our DFT code's place moved 9 solution energies by 0.01 eV on average (0.3% of their size, and 0.03 eV at most).", "doubts": ["Some of these results are doubtful; see the notes after them."], "host": {"name": "NbC", "structure": "rock salt", "space_group": "Fm-3m (225)", "r²SCAN lattice constants, Å": [4.482, 4.482, 4.482], "r²SCAN bulk modulus, GPa": 311, "supercell": "128 sites, at least 12.68 Å from their images", "formation energy, eV per atom": {"r²SCAN": -0.69, "PBEsol": -0.63, "RPBE": -0.61, "optB86b-vdW": -0.65}, "r²SCAN mean Bader charges, e": {"Nb": 1.85, "C": -1.85}, "r²SCAN chemical potentials, in eV from the pure elements'": {"Nb-rich (where C vacancies cost nothing)": {"Nb": -1.32, "C": -0.06}, "C-rich": {"Nb": -1.38, "C": 0.0}}}, "sites": {"on the Nb site": {"solution energy, eV": {"against pure Nb": {"r²SCAN": 3.6, "PBEsol": 3.68, "RPBE": 3.51, "optB86b-vdW": 3.63}, "Nb-rich (where C vacancies cost nothing)": {"r²SCAN": 2.28, "optB86b-vdW": 2.45}, "C-rich": {"r²SCAN": 2.21, "optB86b-vdW": 2.32}}, "agreement": "r²SCAN, PBEsol, RPBE and optB86b-vdW put its value against pure Nb from 3.51 to 3.68 eV, a spread of 5% of r²SCAN's value.", "in r²SCAN": {"guest's nearest atoms' distances, Å": {"C": [2.24, 2.24, 2.24, 2.24, 2.24, 2.24]}, "guest's Bader charge, e": 0.57, "guest's Bader volume, Å³": 12.8, "guest's moment, μB": 0.0, "relaxation volume, Å³": -1.7, "those distances in the perfect crystal, Å": {"C": [2.24, 2.24, 2.24, 2.24, 2.24, 2.24]}, "guest's distance from the site, Å": 0.0, "largest move of a host atom, Å": 0.07, "strain energy of the fixed cell, eV": 0.0, "atoms around the guest (x y z from it, Å)": "C 0.00 2.24 0.00; C 2.24 0.00 0.00; C 0.00 0.00 -2.24; C 0.00 0.00 2.24; C -2.24 0.00 0.00; C 0.00 -2.24 0.00; Nb -0.01 2.23 2.23; Nb 2.23 2.23 0.00; Nb 2.23 -0.01 2.23; Nb -2.23 0.00 -2.23; Nb 0.01 -2.23 -2.23; Nb -2.24 -2.24 0.01; Nb 0.00 2.24 -2.24; Nb 2.24 0.00 -2.24; Nb -2.24 2.24 0.00; Nb 2.24 -2.25 0.00; Nb -2.24 0.00 2.24; Nb 0.00 -2.25 2.25"}}, "on the C site": {"solution energy, eV": {"against pure C": {"r²SCAN": 3.33, "PBEsol": 3.45, "RPBE": 3.3, "optB86b-vdW": 3.39}, "Nb-rich (where C vacancies cost nothing)": {"r²SCAN": 3.27, "optB86b-vdW": 3.27}, "C-rich": {"r²SCAN": 3.33, "optB86b-vdW": 3.39}}, "agreement": "r²SCAN, PBEsol, RPBE and optB86b-vdW put its value against pure C from 3.30 to 3.45 eV, a spread of 5% of r²SCAN's value.", "in r²SCAN": {"guest's nearest atoms' distances, Å": {"Nb": [2.46, 2.46, 2.46, 2.46, 2.46, 2.46], "C": [3.19, 3.19, 3.19, 3.19, 3.19, 3.19, 3.19, 3.19, 3.19, 3.19, 3.19, 3.19]}, "guest's Bader charge, e": -1.2, "guest's Bader volume, Å³": 17.0, "guest's moment, μB": 0.0, "relaxation volume, Å³": 11.9, "those distances in the perfect crystal, Å": {"Nb": [2.24, 2.24, 2.24, 2.24, 2.24, 2.24]}, "guest's distance from the site, Å": 0.0, "largest move of a host atom, Å": 0.22, "strain energy of the fixed cell, eV": 0.1, "atoms around the guest (x y z from it, Å)": "Nb 0.00 2.46 0.00; Nb 0.00 0.00 -2.46; Nb -2.46 0.00 0.00; Nb 0.00 0.00 2.46; Nb 0.00 -2.46 0.00; Nb 2.46 0.00 0.00; C -2.26 0.00 -2.26; C 2.26 2.26 0.00; C 0.00 2.26 2.26; C 0.00 2.26 -2.26; C -2.26 -2.26 0.00; C -2.26 2.26 0.00; C 0.00 -2.26 -2.26; C 2.26 0.00 2.26; C -2.26 0.00 2.26; C 2.26 0.00 -2.26; C 2.26 -2.26 0.00; C 0.00 -2.26 2.26"}}, "added, as an interstitial": {"solution energy, eV": {"r²SCAN": 6.91, "PBEsol": 6.88, "RPBE": 6.75, "optB86b-vdW": 6.94}, "agreement": "r²SCAN, PBEsol, RPBE and optB86b-vdW put it from 6.75 to 6.94 eV, a spread of 3% of r²SCAN's value.", "in r²SCAN": {"form": "The guest lies off the sites, 1.93 Å from the nearest.", "guest's nearest atoms' distances, Å": {"C": [2.06, 2.06, 2.06, 2.07], "Nb": [2.36, 2.36, 2.36, 2.36]}, "guest's Bader charge, e": -0.16, "guest's Bader volume, Å³": 12.0, "guest's moment, μB": 0.0, "relaxation volume, Å³": 23.4, "atoms around the guest (x y z from it, Å)": "C 1.19 1.18 -1.20; C -1.20 1.18 1.19; C 1.19 -1.20 1.19; C -1.20 -1.20 -1.20; Nb 1.36 1.36 1.36; Nb -1.37 1.36 -1.37; Nb 1.36 -1.37 -1.37; Nb -1.37 -1.37 1.36", "strain energy of the fixed cell, eV": 0.37}}}, "compared": {"Nb-rich (where C vacancies cost nothing)": {"lowest of these sites": {"r²SCAN": "Nb site", "optB86b-vdW": "Nb site"}, "each route's highest saddle over the guest on its lowest site, eV": {"as an interstitial": {"r²SCAN": 6.32, "optB86b-vdW": 6.33}, "by Nb vacancies": {"r²SCAN": 7.15, "optB86b-vdW": 7.73}, "by C vacancies": {"r²SCAN": 3.78, "optB86b-vdW": 3.55}}, "lowest of these routes": {"r²SCAN": "by C vacancies", "optB86b-vdW": "by C vacancies"}}, "C-rich": {"lowest of these sites": {"r²SCAN": "Nb site", "optB86b-vdW": "Nb site"}, "each route's highest saddle over the guest on its lowest site, eV": {"as an interstitial": {"r²SCAN": 6.39, "optB86b-vdW": 6.45}, "by Nb vacancies": {"r²SCAN": 7.09, "optB86b-vdW": 7.61}, "by C vacancies": {"r²SCAN": 3.97, "optB86b-vdW": 3.93}}, "lowest of these routes": {"r²SCAN": "by C vacancies", "optB86b-vdW": "by C vacancies"}}}, "notes_on_the_results": {"doubts": ["In PBEsol and RPBE, unlike r²SCAN, this ideal crystal would gain by forming vacancies or its elements at any chemical potentials, so they have no values at the limits. In PBEsol that may come only from a slight distortion of the perfect supercell.", "The route as an interstitial has doubts, which its own record lists.", "The route by Nb vacancies has doubts, which its own record lists.", "The route by C vacancies has doubts, which its own record lists."]}, "run_times": ["r²SCAN relaxation of the perfect supercell, in our DFT code (128 atoms): 99 s on 16 vCPUs (AMD EPYC).", "r²SCAN single points at the full cutoff, on the fine mesh with a search for lower electronic states, and on the coarse mesh, in our DFT code (128 atoms): 531 s on 16 vCPUs (AMD EPYC).", "single points in PBEsol, RPBE, optB86b-vdW, in our DFT code (128 atoms): 107 s on 8 vCPUs (AMD EPYC).", "relaxations of a reference crystal or molecule in each functional, in our DFT code, 8 runs (1 to 8 atoms): 4 to 13 s each on 8 vCPUs (AMD EPYC).", "a search for single sites' forms with the learned potential PET-OMat-S 1.0, which only proposes structures, 2 runs (128 atoms): 92 to 106 s each on 4 vCPUs (AMD EPYC).", "r²SCAN relaxations of one site, in our DFT code, 2 runs (128 atoms): 244 to 254 s each on 8 vCPUs (AMD EPYC 9755).", "r²SCAN single points at the full cutoff, on the fine mesh with a search for lower electronic states, and on the coarse mesh, in our DFT code, 6 runs (128 to 129 atoms): 31 to 57 s each on one H100.", "single points in PBEsol, RPBE, optB86b-vdW, in our DFT code, 3 runs (128 to 129 atoms): 10 to 22 s each on one H100.", "a search for forms and paths with the learned potential PET-OMat-S 1.0, which only proposes structures (129 atoms): 785 s on 8 vCPUs (AMD EPYC).", "a stretch of the search for the lowest path, which is many r²SCAN relaxations and elastic bands, in our DFT code (129 atoms): 243 s on one H100."]}